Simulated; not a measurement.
{"formula": "MgHg2Cd2Se5", "space_group": "I-4m2", "property": "point defect", "of": {"defect": "Se vacancy", "site": ["Se", "2c", 0, 0.5, 0.25]}, "method": {"name": "DD-RSH-CAM supercell at one k-point, with the atoms held where r²SCAN+rVV10 left them after a search in PBEsol, and corrected for its size", "program": "VASP 6.6.1, with our DFT code for the band gap and the permittivities, and pydefect 0.10.1 for the correction", "known_error": "Seven anion vacancies' levels were 0.2 eV from measured ones on average."}, "notes": ["Those differ slightly, which adds to the error of any difference between the runs, and can by itself fail a check.", "Only the nearest neighbours are listed, so longer bonds may be left out.", "The remaining notes are on the crystal's structure and ground state.", "Without spin–orbit coupling, a narrow gap in r²SCAN+rVV10 of a compound of Sb, Te, Hg or Tl can be too wide as well as too narrow."], "structure": {"cell": {"a": 4.307, "c": 30.334}, "sites": [["Mg", "2a", 0, 0, 0], ["Hg", "4e", 0, 0, 0.1987], ["Cd", "4e", 0, 0, 0.403], ["Se", "2c", 0, 0.5, 0.25], ["Se", "4f", 0, 0.5, 0.0463], ["Se", "4f", 0, 0.5, 0.6473]], "relaxed_in": "r²SCAN+rVV10", "starting_structure": "a calculated one, made by putting other elements into a structure from the Materials Project or the Crystallography Open Database and relaxing it with the learned potential PET-OMat"}, "values": {"host_band_gap_eV": 1.36, "stable_charges": [2, 0], "transition_levels": [{"charges": "+2/0", "above_valence_band_eV": 1.14, "below_conduction_band_eV": 0.22}]}, "ground_state": {"method": "r²SCAN+rVV10", "program": "our DFT code", "energy_above_hull_meV_per_atom": 19, "magnetic_order": "none"}, "notes_on_the_results": {"notes": ["Charges from +2 to −2 were calculated, in a supercell of 50 atoms whose images lie 9.6 Å apart. There, at one mean-value k-point, away from Γ, VASP relaxed 17 defect structures with PBEsol, and then, with r²SCAN+rVV10, the best at each charge that the defect held. A relaxation stops, often at its first step in the second functional, once it is predicted to gain under 4 meV more in the first or 8 meV in the second, and that gain is counted. One that runs out of steps may have up to 50 meV left. The size correction (after Kumagai and Oba) uses a static permittivity taken as 11.1 to 14.0 by axis. In our DFT code's perturbation theory with r²SCAN a polar vibration is too near zero in frequency to fix the permittivity, and that vibration is taken as real and very soft. That functional gives this crystal a direct gap of only 0.54 eV, so the permittivity is a rough one, from a coarse k-mesh that avoids the points of high symmetry. Of three sites it is on the one that is lowest at a charge of +2, by 0.43 and 1.20 eV in PBEsol. Its other charges were started only there, and on another site its levels may differ.", "VASP then ran DD-RSH-CAM on five of the defect's structures and on the perfect cell, with the atoms held. Those are the states that were stable in r²SCAN or might become so, and the hybrid hasn't tested any other charge. The valence-band top is the perfect cell's highest level, moved by r²SCAN's step from its k-point to the true top, and the gap of 1.4 eV is DD-RSH-CAM's by our DFT code. These values leave out spin–orbit coupling, which narrows the ground state's gap by 0.09 eV. DD-RSH-CAM's share of exact exchange falls from 100% at short range to 13% at long range, which is the inverse of the crystal's electronic permittivity, and is half way between at 0.4 Å.", "As the Fermi level rises through the gap, the defect's charge goes from +2 to 0. (+2/0) lies 1.14 eV above the valence-band top and 0.22 eV below the conduction-band bottom. It takes more than one electron at once (negative U), and there the charge +1 lies 0.19 eV higher by a hydrogen-like estimate. No negative state was found to be stable in the gap.", "Counting from the valence-band top, the study from r²SCAN+rVV10's energies, in HSE06's gap of 1.0 eV, has (+2/0) at 0.56 eV. That puts (+2/0) 0.41 eV below HSE06's conduction-band bottom.", "At a charge of +2, its 4 nearest Hg (at first 2.66 Å away) move about 0.65 Å outwards. At a charge of 0, one Hg atom nearby moves 1.0 Å towards the site, and then has 1 Hg at 2.68 Å and 3 Se at 2.75 to 2.96 Å, while 3 other Hg atoms move 0.5 to 1.0 Å."]}, "run_times": {"this_property": ["Our DFT code, r²SCAN DFPT permittivity and Born charges with their ground state (10 atoms, 144 k-points, further k-points of its own for the field's response): 67 s on 16 vCPUs (AMD EPYC).", "Our DFT code, RPA@r²SCAN dielectric matrix at one q-point with its ground state (10 atoms, 9 k-points, 1,174 empty bands, 150 eV screening cutoff): 68 s on 16 vCPUs (AMD EPYC).", "Our DFT code, DD-RSH-CAM single point (10 atoms, 49 k-points): 99 s on 16 vCPUs (AMD EPYC).", "Our DFT code, DD-RSH-CAM's screened stand-in single point with band energies (10 atoms, 49 k-points, bands at 1 k-point): 2.0 min on 16 vCPUs (AMD EPYC).", "Our DFT code, r²SCAN single point, 2 runs (10 atoms): 12 s (49 k-points) and 21 s (144 k-points) on 4 vCPUs (AMD EPYC).", "Our DFT code, r²SCAN single point with band energies, 3 runs (10 atoms, 81 k-points): from 16 s (bands at 4 k-points) to 35 s (bands at 62 k-points) on 4 vCPUs (AMD EPYC), summing to 68 s.", "Our DFT code, HSE06 single point with band energies (10 atoms, 49 k-points, bands at 1 k-point): 86 s on 16 vCPUs (AMD EPYC).", "Our DFT code, r²SCAN DFPT permittivity and Born charges with their ground state (10 atoms, 25 k-points): 7.5 min on 4 vCPUs (AMD EPYC).", "Our DFT code, r²SCAN DFPT Γ-point phonons with their ground state (10 atoms, 25 k-points): 38 min on 4 vCPUs (AMD EPYC).", "pydefect, finite-size charge corrections, 21 runs: 2 to 3 s each on 4 vCPUs, summing to 50 s.", "Its runs, timed or not, include those on the perfect crystal, and the semilocal search for the defect's structures."]}}